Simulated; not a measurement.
{"formula": "LaCuOS", "space_group": "P4/nmm", "property": "electric field gradients and quadrupole couplings", "method": {"name": "r²SCAN", "program": "dft", "known_error": "In our tests on 74 crystals, 83 quadrupole couplings of various elements lay typically 10% from the measured ones, and within 25% four times in five, though small ones can be far off."}, "notes": ["The gradients are for atoms at rest. Vzz is the tensor's principal value of largest size. A coupling is the size of eQVzz/h, for the isotope's tabulated quadrupole moment Q (Stone, IAEA, INDC(NDS)-0833, 2021).", "The remaining notes are on the crystal's structure and ground state.", "r²SCAN puts Cu's and Ag's filled d levels too high, so such a compound's gap is typically 0.6 to 1.1 eV too narrow, and can close."], "values": {"sites": {"La": {"Vzz_1e21_V_per_m2": 5.8, "asymmetry": 0.0, "isotope": "139La", "quadrupole_coupling_size_MHz": 28.9, "highest_NQR_line_MHz": 6.2}, "Cu": {"Vzz_1e21_V_per_m2": 0.89, "asymmetry": 0.0, "Vzz_axis": "along c", "isotope": "63Cu", "quadrupole_coupling_size_MHz": 4.71, "highest_NQR_line_MHz": 2.36}, "O": {"Vzz_1e21_V_per_m2": 0.94, "asymmetry": 0.0, "isotope": "17O", "quadrupole_coupling_size_MHz": 0.583, "highest_NQR_line_MHz": 0.175}, "S": {"Vzz_1e21_V_per_m2": -1.29, "asymmetry": 0.0, "isotope": "33S", "quadrupole_coupling_size_MHz": 2.17, "highest_NQR_line_MHz": 1.09}}}, "structure": {"origin_choice": 2, "cell": {"a": 3.98, "c": 8.535}, "sites": [["La", "2c", 0.25, 0.25, 0.3515], ["Cu", "2a", 0.75, 0.25, 0], ["O", "2b", 0.75, 0.25, 0.5], ["S", "2c", 0.25, 0.25, 0.8418]], "relaxed_in": "r²SCAN", "starting_structure": "a measured one from the Crystallography Open Database"}, "ground_state": {"method": "r²SCAN", "program": "dft", "energy_above_hull_meV_per_atom": 0, "magnetic_order": "none"}, "notes_on_the_results": {"notes": ["By Löwdin's projections, Cu's d orbitals hold 9.82 electrons, and dxy + dx²−y² − (dxz + dyz)/2 − dz² is +0.01, with z along the axis of Vzz. These counts move charge from anions to cations, so they compare only between sites with like neighbours, and to about 0.03 electron. A positive imbalance makes Vzz more positive, but uneven p orbitals, which aren't counted, often outweigh it."]}, "run_times": {"this_property": ["r²SCAN single point with electric field gradients (8 atoms, 294 k-points): 6 s on 4 vCPUs (AMD EPYC).", "r²SCAN single point (8 atoms, 294 k-points): 8 s on 4 vCPUs (AMD EPYC).", "Together these used 56 vCPU-seconds."]}}